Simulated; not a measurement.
{"formula": "C12H16Cl3Cu3N4", "space_group": "P-1", "property": "Bader charges", "method": {"name": "r²SCAN+rVV10, with Bader's analysis of the density", "program": "our DFT code", "known_error": "In our tests on over 100 crystals, our DFT code's and VASP's mean charges of an element differed by 0.01 e in the median, and by about 0.3 e at most, in perchlorates, where our DFT code's match a calculation with all the electrons."}, "notes": ["Sites are numbered by element in the order of the structure's list, and are given only where an element's atoms differ by 0.05 e or more.", "A Bader charge is not an oxidation state: in a salt it's usually smaller, and in an alloy it also counts how the atoms share the space.", "Our own script averages the atoms' charges, and gives any maximum of the density on a bond between two like atoms of a non-metal or metalloid to those atoms.", "The remaining notes are on the crystal's structure and ground state.", "r²SCAN binds monovalent Cu in halides too weakly against divalent Cu and the metal, by 0.3 to 0.5 eV for each Cu atom in our tests against measurement. So it makes the real CuCl, CuBr and CuI unstable, and halides with less Cu too stable.", "r²SCAN+rVV10 puts Cu's and Ag's filled d levels too high, so such a compound's gap is typically 0.6 to 1.1 eV too narrow, and can close."], "values": {"mean_charges_e": {"N": -1.3, "H": 0.07, "Cu": 0.67, "C": 0.34, "Cl": -0.67}, "charges_of_unlike_sites_e": {"H1": 0.06, "H2": 0.05, "H3": 0.12, "H4": 0.07, "H5": 0.13, "H6": 0.05, "H7": 0.11, "H8": 0.03, "H9": 0.09, "H10": 0.07, "H11": 0.03, "H12": 0.12, "H13": 0.06, "H14": 0.05, "H15": 0.05, "H16": 0.05, "Cu1": 0.64, "Cu2": 0.64, "Cu3": 0.74, "C1": 0.51, "C2": 0.5, "C3": 0.56, "C4": -0.03, "C5": 0.57, "C6": -0.05, "C7": 0.5, "C8": 0.54, "C9": -0.04, "C10": -0.03, "C11": 0.49, "C12": 0.53}, "mean_basin_volumes_Å3": {"N": 12.9, "H": 6.0, "Cu": 13.8, "C": 9.3, "Cl": 29.4}}, "structure": {"cell": {"a": 6.995, "b": 9.04, "c": 12.876, "alpha": 83.22, "beta": 85.95, "gamma": 82.18}, "sites": [["N", "2i", 0.0407, 0.2327, 0.014], ["N", "2i", 0.1247, 0.8652, 0.152], ["N", "2i", 0.3711, 0.2371, 0.4469], ["N", "2i", 0.4039, 0.8463, 0.3802], ["H", "2i", 0.0773, 0.6847, 0.5222], ["H", "2i", 0.0928, 0.733, 0.3837], ["H", "2i", 0.1424, 0.0098, 0.8209], ["H", "2i", 0.1621, 0.5568, 0.898], ["H", "2i", 0.1843, 0.0928, 0.5225], ["H", "2i", 0.2051, 0.5578, 0.4399], ["H", "2i", 0.2872, 0.0904, 0.9733], ["H", "2i", 0.3188, 0.5073, 1.0031], ["H", "2i", 0.2859, 0.6496, 0.6833], ["H", "2i", 0.3724, 0.6463, 0.9006], ["H", "2i", 0.3493, 0.4998, 0.6073], ["H", "2i", 0.3851, 0.0186, 0.6763], ["H", "2i", 0.4456, 0.5985, 0.1482], ["H", "2i", 0.4833, 0.7834, 0.1675], ["H", "2i", 0.476, 0.2796, 0.9591], ["H", "2i", 0.4744, 0.4453, 0.3162], ["Cu", "2i", 0.1583, 0.2803, 0.1356], ["Cu", "2i", 0.2123, 0.2719, 0.329], ["Cu", "2i", 0.2386, 0.9346, 0.2687], ["C", "2i", 0.0608, 0.0883, 0.8699], ["C", "2i", 0.141, 0.1341, 0.953], ["C", "2i", 0.1427, 0.7162, 0.0091], ["C", "2i", 0.171, 0.6771, 0.4509], ["C", "2i", 0.2275, 0.7691, 0.091], ["C", "2i", 0.2546, 0.6, 0.9488], ["C", "2i", 0.3168, 0.1403, 0.528], ["C", "2i", 0.3508, 0.7453, 0.4591], ["C", "2i", 0.4036, 0.5951, 0.635], ["C", "2i", 0.4324, 0.7155, 0.1131], ["C", "2i", 0.4273, 0.0996, 0.613], ["C", "2i", 0.4637, 0.7036, 0.5465], ["Cl", "2i", 0.0135, 0.8984, 0.6642], ["Cl", "2i", 0.0955, 0.479, 0.2286], ["Cl", "2i", 0.4385, 0.1226, 0.1675]], "relaxed_in": "r²SCAN+rVV10", "starting_structure": "a measured one from the Crystallography Open Database"}, "ground_state": {"method": "r²SCAN+rVV10", "program": "our DFT code", "energy_above_hull_meV_per_atom": 209, "magnetic_order": "none"}, "notes_on_the_results": {"notes": ["The basins leave out 3% of the cell, where the density is under 0.001 electrons per bohr³.", "The remaining notes are on the crystal's structure and ground state.", "Its volume ends 8% smaller than in the measured structure from which it began. The calculation leaves out thermal and zero-point expansion."]}, "run_times": {"this_property": ["Our DFT code, r²SCAN+rVV10 single point with Bader charges (76 atoms, 60 k-points): 77 s on 16 vCPUs (AMD EPYC)."]}}